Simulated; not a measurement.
{"formula": "Ti2Ge3Si", "space_group": "C222_1", "property": "core-level shift in X-ray photoemission", "of": {"line": "Ge 3d", "reference": "germanium, in space group 227"}, "method": {"name": "r²SCAN without spin–orbit coupling, with a core electron lifted to the Fermi level on one atom in a supercell of 36 atoms, and the valence electrons relaxed (ΔSCF). Our own script subtracts the reference crystal's result", "program": "VASP 6.6.1, with our DFT code and pydefect 0.10.1 for a charged supercell's images", "known_error": "In our tests on 43 lines of metals it missed the measured shifts by 0.3 eV on average, and Pd's and Pt's in intermetallics were about 0.6 too high."}, "notes": ["The reference is counted from its valence band's top, so the shift is higher than it would be from its Fermi level, by up to its gap. The reference's hole is corrected for its periodic images, and that is subtracted with it.", "The sites of Ge are numbered as the structure lists them, and a value without a site is the mean over its atoms.", "A positive shift is a higher binding energy than the reference's. The initial-state part is from the level's depth in the ground state, and the screening part is positive where the hole is screened less well than in the reference. Satellites, vibrations and surfaces are left out.", "The level's depth is from the crystal's own cell, and the screening part from two runs of the supercell with the same settings, with the hole and without. There the hole's atom is a species of its own, and the others may have softer PAW files.", "The reference was calculated at its measured structure."], "structure": {"cell": {"a": 4.967, "b": 8.526, "c": 8.701}, "sites": [["Ti", "4a", 0.2468, 0, 0], ["Ti", "4b", 0, 0.2484, 0.25], ["Ge", "4b", 0, 0.5824, 0.25], ["Ge", "8c", 0.2443, 0.1661, 0.5032], ["Si", "4b", 0, 0.9156, 0.25]], "relaxed_in": "r²SCAN", "starting_structure": "an ordered model of a disordered alloy, made by putting other elements into a structure from the Materials Project or the Crystallography Open Database and relaxing it with the learned potential PET-OMat"}, "values": {"binding_energy_from_the_fermi_level_eV": 28.72, "binding_energy_shift_eV": -0.64, "initial_state_part_eV": -0.31, "screening_part_eV": -0.34, "binding_energy_from_the_fermi_level_by_site_eV": {"Ge1": 28.73, "Ge2": 28.71}, "binding_energy_shift_by_site_eV": {"Ge1": -0.62, "Ge2": -0.65}, "initial_state_part_by_site_eV": {"Ge1": -0.28, "Ge2": -0.32}, "screening_part_by_site_eV": {"Ge1": -0.34, "Ge2": -0.33}, "counted_from": "the Fermi level", "reference_counted_from": "the valence band's top"}, "ground_state": {"method": "r²SCAN", "program": "our DFT code", "energy_above_hull_meV_per_atom": 77, "magnetic_order": "none"}, "run_times": {"this_property": ["Our DFT code, r²SCAN DFPT permittivity and Born charges with their ground state (2 atoms, 9×9×9 k-mesh, further k-points of its own for the field's response): 6 s on 4 vCPUs (AMD EPYC).", "pydefect, image-charge correction: 3 s on 4 vCPUs (AMD EPYC).", "Its runs, timed or not, include those on its reference."]}}